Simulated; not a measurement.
{"formula": "Ca4ZnO5", "space_group": "I4", "property": "Pockels effect", "method": {"name": "r²SCAN perturbation theory for χ⁽²⁾, the Raman tensors, the Born charges and the vibrations at Γ, in a clamped cell at 0 K and at low optical frequency", "program": "The DFT code, with our own scripts for combining those by Veithen, Gonze and Ghosez's formula", "known_error": "In our tests on ten bulk crystals with gaps over 1.5 eV in r²SCAN, a main entry was typically 16% from the measured one and 0.6 to 1.3 times it, but three or four times off against films of AlN and GaN, and other entries were rougher."}, "notes": ["r is in Voigt's notation, with x, y and z along a, b and c. Symmetry gives the entries that aren't listed, and all change sign in the inverted crystal.", "Each largest value is over all polarisations of the light and directions of the field. The field's sense, which isn't given, is the one that makes r positive, and its parts' signs follow that.", "A field E changes the refractive index n by −n³rE/2.", "r²SCAN can make the gap of an oxide of Zn far too narrow and the electrons' response too large, as in our tests it made ZnO's d₃₃ three times what Zu et al. (arXiv:2304.14532) measured.", "The remaining notes are on the crystal's structure and ground state.", "The gap in r²SCAN is typically 20 to 30% too narrow, by our tests."], "values": {"largest_r_pm_per_V": 3.09, "largest_n3r_pm_per_V": 22.4, "largest_n3r_over_the_permittivity_along_the_field_pm_per_V": 1.51, "of_the_largest_r": {"light_polarised": "along c", "field": "along c", "electrons_part_pm_per_V": 0.96, "ions_part_pm_per_V": 2.12, "clamped_permittivity_along_the_field": 14.8, "vibrations_that_give_most": [{"frequency_cm-1": 272, "part_pm_per_V": 1.27, "kinetic_energy": "74% on O and 25% on Ca"}, {"frequency_cm-1": 168, "part_pm_per_V": 0.56, "kinetic_energy": "75% on Zn and 22% on Ca"}, {"frequency_cm-1": 301, "part_pm_per_V": 0.42, "kinetic_energy": "67% on Ca and 31% on O"}]}, "r_pm_per_V": {"r33": -3.09, "r51": 0.23, "r41": 0.03, "r13": 0.02}, "electrons_parts_pm_per_V": {"r33": -0.96, "r51": 0.06, "r41": 0.0, "r13": 0.06}, "ions_parts_pm_per_V": {"r33": -2.12, "r51": 0.17, "r41": 0.03, "r13": -0.04}, "refractive_indices_for_light_polarised": {"across c": 1.946, "along c": 1.935}}, "structure": {"cell": {"a": 7.385, "c": 4.776}, "sites": [["Ca", "8c", 0.1011, 0.2965, 0], ["Zn", "2a", 0, 0, 0.4659], ["O", "2a", 0, 0, 0.0358], ["O", "8c", 0.0942, 0.2891, 0.5036]], "relaxed_in": "r²SCAN", "starting_structure": "a calculated one from the Alexandria database"}, "ground_state": {"method": "r²SCAN", "program": "dft", "energy_above_hull_meV_per_atom": 61, "magnetic_order": "none"}, "notes_on_the_results": {"notes": ["The electrons' response keeps r²SCAN's own gap, which is about 3.9 eV on its k-mesh, though a mesh can miss the band edges. The cell is clamped, as above its acoustic resonances, so the part that a piezoelectric strain adds is left out.", "The product n³r is largest for about the same light and field as r.", "The ratio of n³r to the clamped permittivity along the field is largest for about the same light and field as r."]}, "run_times": {"this_property": ["r²SCAN DFPT Raman tensors and χ⁽²⁾ with their ground state (10 atoms, 4×4×4 k-mesh, 5×5×5 k-mesh for the density and further k-points of its own for the field's response): 45 s on 16 vCPUs (AMD EPYC).", "r²SCAN DFPT Γ-point phonons, permittivity and Born charges with their ground state (10 atoms, 81 k-points, further k-points of its own for the field's response): 53 s on 4 vCPUs (Intel Xeon Platinum 8488C).", "Together these used 16 vCPU-minutes."]}}